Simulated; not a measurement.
{"formula": "AgZn8Ga2", "space_group": "C2/m", "property": "electric field gradients and quadrupole couplings", "method": {"name": "r²SCAN", "program": "dft", "known_error": "In our tests on 74 crystals, 83 quadrupole couplings of various elements lay typically 10% from the measured ones, and within 25% four times in five, though small ones can be far off."}, "notes": ["The gradients are for atoms at rest. Vzz is the tensor's principal value of largest size. A coupling is the size of eQVzz/h, for the isotope's tabulated quadrupole moment Q (Stone, IAEA, INDC(NDS)-0833, 2021). A site's number counts its element's sites in the structure's order."], "caution": "Some of these results are doubtful; see the notes after them.", "values": {"sites": {"Ag": {"Vzz_1e21_V_per_m2": 3.92, "asymmetry": 0.67}, "Zn1": {"Vzz_1e21_V_per_m2": 7.01, "asymmetry": 0.73, "isotope": "67Zn", "quadrupole_coupling_size_MHz": 20.7, "highest_NQR_line_MHz": 5.72}, "Zn2": {"Vzz_1e21_V_per_m2": 4.32, "asymmetry": 0.46, "isotope": "67Zn", "quadrupole_coupling_size_MHz": 12.7, "highest_NQR_line_MHz": 3.68}, "Zn3": {"Vzz_1e21_V_per_m2": -3.76, "asymmetry": 0.89, "isotope": "67Zn", "quadrupole_coupling_size_MHz": 11.1, "highest_NQR_line_MHz": 2.98}, "Ga": {"Vzz_1e21_V_per_m2": -7.58, "asymmetry": 0.51, "Vzz_axis": "at 32° to its shortest bond (to Zn)", "isotope": "69Ga", "quadrupole_coupling_size_MHz": 31.3, "highest_NQR_line_MHz": 16.3}}}, "structure": {"cell": {"a": 6.674, "b": 12.562, "c": 4.42, "beta": 107.24}, "sites": [["Ag", "2a", 0, 0, 0], ["Zn", "4g", 0, 0.2121, 0], ["Zn", "4i", 0.4051, 0, 0.2111], ["Zn", "8j", 0.2081, 0.1073, 0.6555], ["Ga", "4h", 0, 0.3011, 0.5]], "relaxed_in": "r²SCAN", "starting_structure": "a calculated one from the Alexandria database"}, "ground_state": {"method": "r²SCAN", "program": "dft", "energy_above_hull_meV_per_atom": 114, "magnetic_order": "none"}, "notes_on_the_results": {"notes": ["By Löwdin's projections, Ga's p orbital along the axis of Vzz holds 1.22 electrons, and the two across it 1.08 each on average. These counts move charge from anions to cations, so they compare only between sites with like neighbours, and to about 0.03 electron. In our tests an imbalance of under 0.2 electron followed the gradient poorly.", "At Ag, Zn1, Zn2 and Zn3, a coarser mesh of k-points may change the gradient by up to a quarter, or by 0.04 × 10²¹ V/m² where it is small.", "Where the asymmetry is near 1, Vzz's sign and axis say little."]}, "run_times": {"this_property": ["r²SCAN single point with electric field gradients, 2 runs (11 atoms): 20 s (480 k-points) and 28 s (1,200 k-points) on 16 vCPUs (Intel Xeon).", "r²SCAN single point (11 atoms, 480 k-points): 34 s on 16 vCPUs (Intel Xeon).", "Together these used 22 vCPU-minutes."]}}